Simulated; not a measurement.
{"formula": "Ca4NiAg", "space_group": "C2/c", "property": "magnetic ground state among collinear orders", "method": {"name": "r²SCAN", "program": "dft", "known_error": "On metals of V to Ni other than oxides and halides in our tests, it told rightly whether a magnet has a net moment or is an antiferromagnet in 82 of 96, made strong magnets' net moments 14% too large on average, and gave moments to 13 of 22 that have no magnetic order. Its competing phases and elements may have used any of our builds. Put on one zero, their energies agreed within 0.13 meV per atom in nine of ten, but about one magnetic run in fifty ended in another state."}, "notes": ["The moments are spins alone, and a site's is that within a sphere whose radius is about 0.4 of its atom's shortest bond.", "Plain r²SCAN's moments in the antiferromagnetic metals that we tested were about right where the measured ones are large, but 1 to 2 μB too high where those are about 2 μB or less. Plain r²SCAN also gives moments, small or large, to many metals that have no magnetic order."], "caution": "Some of these results are doubtful; see the notes after them.", "values": {"magnetic_order": "antiferromagnetic", "kind_of_order_is_decided_in_this_method": false, "net_moment_μB_per_formula_unit": 0.0, "site_moments_μB": {"Ni": [0.24, -0.24]}, "list_of_orders": [{"order": "the ground state's order (spins opposed in all of the Ni–Ni pairs at 7.91 Å)", "energy_meV_per_magnetic_atom": -0.3}, {"order": "parallel spins", "energy_meV_per_magnetic_atom": 0}, {"order": "spins opposed in half of the Ni–Ni pairs at 7.91 Å", "energy_meV_per_magnetic_atom": 0.8}, {"order": "no moments", "energy_meV_per_magnetic_atom": 3.7}]}, "structure": {"cell": {"a": 9.338, "b": 13.731, "c": 6.519, "beta": 122.59}, "sites": [["Ca", "8f", 0.12, 0.1749, 0.0929], ["Ca", "8f", 0.2093, 0.4394, 0.2829], ["Ni", "4e", 0, 0.0016, 0.25], ["Ag", "4e", 0, 0.6351, 0.25]], "relaxed_in": "r²SCAN", "starting_structure": "a calculated one from the Alexandria database"}, "ground_state": {"method": "r²SCAN", "program": "dft", "energy_above_hull_meV_per_atom": 61}, "notes_on_the_results": {"notes": ["By their coarse meshes of k-points, the list's energies can be several meV off.", "The magnetic order is undecided, since the lowest states are too close to rank with confidence. The values are for one of them. Spins are parallel out to 6.52 Å, and opposed in all of the Ni–Ni pairs at 7.91 Å and in all at 7.98 Å. The spins form alternating (010) layers, 6.9 Å apart. DFT often gives a metal weak moments that the real one lacks, so this one's may not be real.", "This is the lowest state found from ten collinear starts. The list's distances and energies, per Ni, are from rougher runs with fewer k-points, on the structure relaxed from parallel spins. With the full k-points, and relaxed only where that promised a gain, this state lies 0.8 meV per Ni below parallel spins. Relaxing this order promised next to no gain, so its structure is the one to which the parallel start relaxed."]}}